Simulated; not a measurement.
{"formula": "TbPt4In", "space_group": "F-43m", "property": "surface energy and work function", "of": {"face": "(1 1 0)", "terminations": ["half a plane of Pt, with TbPt2In at 1.34 Å beneath it as cut", "half a plane of Pt, with TbPt2In at 1.34 Å beneath it as cut"]}, "method": {"name": "r²SCAN on a slab", "program": "our DFT code", "known_error": "In our r²SCAN tests, work functions were 0.2 eV too low on average and up to 0.7 (37 faces of 16 crystals), and five elements' mean surface energies within 21% of measurement; compounds' are untested."}, "notes": ["The surface stress is rough: in our test on one face of a metal, it went from 0.8 to 1.9 N/m with the mesh and the thickness.", "The cut leaves half of one plane on each side, and a face that ends in a whole plane can have very different values.", "The cut breaks 17.2 Pt–In (3.15 Å), 17.2 Tb–Pt (3.15 Å), 14.7 Pt–Pt (2.67 to 2.69 Å) and 4.9 Tb–In (3.29 Å) bonds per nm², for the two new faces together.", "The slab's two sides end in the same planes, but their atoms may lie differently, so its energy and stress are their means, and any pair of numbers has one for each.", "The slab is bare and stoichiometric. A learned potential (PET-OMat) chose its cut and starting positions, from which r²SCAN relaxed it, with its middle held. A reconstruction may have been missed, and no other thickness was tried.", "The values leave out spin–orbit coupling.", "The remaining notes are on the crystal's structure and ground state.", "Tb is calculated as trivalent, with its 4f electrons held in the core, so their moment and levels are left out. Its PAW file is pslibrary's, regenerated with an added f projector that was set by agreement with VASP.", "The ground state's values with spin–orbit coupling are our DFT code's without it, plus the changes that VASP finds in r²SCAN, since our DFT code can't add it with our PAW files that hold 4f electrons in the core."], "caution": "Some of these results are doubtful; see the notes after them.", "structure": {"cell": {"a": 7.589}, "sites": [["Tb", "4a", 0, 0, 0], ["Pt", "16e", 0.6246, 0.6246, 0.6246], ["In", "4c", 0.25, 0.25, 0.25]], "relaxed_in": "r²SCAN", "starting_structure": "a calculated one from the Materials Project", "slab": {"atoms": 60, "thickness_A": 13.4, "surface_cell": {"a": 5.37, "b": 15.18, "gamma": 90.0}}}, "values": {"mean_surface_energy_J_per_m2": 1.37, "work_function_eV": [4.23, 4.28], "mean_tensile_surface_stress_averaged_over_directions_N_per_m": 1.7, "outer_atoms_move_out_from_slab_middle_A": [{"Pt": -0.2}, {"Pt": {"least": -0.3, "greatest": -0.16}}]}, "ground_state": {"method": "r²SCAN", "program": "our DFT code", "energy_above_hull_meV_per_atom": 45, "magnetic_order_without_4f_moments": "none"}, "notes_on_the_results": {"notes": ["Relaxing moves In atoms by up to 1.3 Å, so the values are of a face that has rearranged, and may no longer end as it was cut.", "Another cut of this face gives 1.36 J/m², as the mean of its two sides.", "Another cut of this face gives 1.41 J/m²."]}, "run_times": {"this_property": ["The learned potential PET-OMat, first guess at the structure, which DFT may not use (6 atoms): 7 s on 4 vCPUs (Intel Xeon).", "The learned potential PET-OMat, screening and relaxations of candidate slabs, 3 runs (at most 112 atoms): from 84 s (1 face) to 5.4 min (7 faces) on 16 vCPUs (AMD EPYC), summing to 8.6 min.", "Our DFT code, r²SCAN relaxation in a fixed cell, 6 runs (cell with vacuum): from 24 s (24 atoms, 49 k-points, 5 steps) to 3.3 min (60 atoms, 21 k-points, 6 steps) on 16 vCPUs (AMD EPYC), summing to 9.8 min.", "Our DFT code, r²SCAN single point, 9 runs: from 26 s (24 atoms, 121 k-points, cell with vacuum) to 3.6 min (60 atoms, 44 k-points, cell with vacuum) on 16 vCPUs (AMD EPYC), summing to 14 min.", "Our DFT code, r²SCAN single point, 2 runs (6 atoms): 74 s (1,815 k-points) and 2.6 min (2,200 k-points) on 4 vCPUs (AMD EPYC).", "Together these used 8.9 vCPU-hours.", "These runs were for 6 cuts of its faces together."]}}